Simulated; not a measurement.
{"formula": "Cs4AuIBr2", "space_group": "P2/m", "property": "orbital make-up of the electronic states", "method": {"name": "r²SCAN+rVV10, with Löwdin's projections of the states", "program": "our DFT code", "known_error": "In our tests on 61 crystals, our DFT code and VASP agreed within 0.05 eV on a centre and 1 point on a share nine times in ten, but another choice of orbitals often changes a share by 10 to 60% of itself, and typically moves a centre by 0.1 eV, or by 0.3 for an early metal's d and 0.7 for a metal's p."}, "notes": ["Our DFT code projects the states on free atoms' orbitals, made orthogonal by Löwdin's method, and our own script averages over energy, so counts and shares are approximate.", "A shell's centre is the mean energy of the middle 80% of its filled states, over all its element's atoms, and its marks are the means around their 10% and 90% points. Its count includes its share of the bonds, so a formally empty shell has one too.", "Energies are from the valence-band top, and states are counted down to −12 eV, or −17 for Cs 5p, I 5p and Br 4p. A shell may have gaps between its marks, so its centre is a mean and needn't be a level. Weight in a distant band can pull a mark far out, and the centre too.", "The shares of the highest filled and the lowest empty state are means over any states that are degenerate with them. Those within 0.3 eV can differ, since a flatter band nearby can outweigh that state.", "The empty d shell of Cs isn't projected on, so the other atoms' shares take in part of that weight.", "These states are calculated without spin–orbit coupling, which would split Au 5d, Br 4p, Cs 5p and I 5p.", "The remaining notes are on the crystal's structure and ground state.", "In our tests on compounds of Rh, Ir, Pd, Pt or Au with oxygen or a halogen, the gap in r²SCAN+rVV10 was typically 30 to 50% narrower than HSE06's, which may itself be too wide."], "caution": "Some of these results are doubtful; see the notes after them.", "values": {"filled_shells": {"Cs 5p": {"electrons_per_atom": 6.0, "centre_eV": -7.36, "lower_mark_eV": -7.5, "upper_mark_eV": -7.3}, "Au 5d": {"electrons_per_atom": 10.0, "centre_eV": -0.97, "lower_mark_eV": -1.1, "upper_mark_eV": -0.9}, "I 5p": {"electrons_per_atom": 5.7, "centre_eV": -0.91, "lower_mark_eV": -1.3, "upper_mark_eV": -0.8}, "Br 4p": {"electrons_per_atom": 5.8, "centre_eV": -1.39, "lower_mark_eV": -1.6, "upper_mark_eV": -1.1}}, "shares_within_0.3_eV_of_the_valence_band_top_percent": {"Br 4p": 4, "I 5p": 3, "the rest": 93}, "shares_within_0.3_eV_of_the_conduction_band_bottom_percent": {"Br 4p": 2, "I 5p": 1, "the rest": 97}, "shares_of_the_highest_filled_state_percent": {"Br 4p": 3, "I 5p": 2, "the rest": 95}, "shares_of_the_lowest_empty_state_percent": {"I 5p": 3, "the rest": 97}}, "structure": {"cell": {"a": 8.965, "b": 5.175, "c": 8.995, "beta": 109.39}, "sites": [["Cs", "2m", 0.2376, 0, 0.738], ["Cs", "2n", 0.2443, 0.5, 0.2561], ["Au", "1a", 0, 0, 0], ["I", "1e", 0.5, 0.5, 0], ["Br", "1f", 0, 0.5, 0.5], ["Br", "1g", 0.5, 0, 0.5]], "relaxed_in": "r²SCAN+rVV10", "starting_structure": "a calculated one from the Alexandria database"}, "ground_state": {"method": "r²SCAN+rVV10", "program": "our DFT code", "energy_above_hull_meV_per_atom": 66, "magnetic_order": "none"}, "notes_on_the_results": {"notes": ["The highest energy at which Cs 5p holds most of the states is −7.21 eV, and the next band begins 5.45 eV above that.", "The rest of the states lies in shells that aren't named, such as most elements' outer s, or in no orbital, as between the atoms. At the valence-band top and conduction-band bottom it is so large that the named shells are a poor description. Most metals' empty p shells aren't projected on, so their neighbours' counts and shares take in part of that weight."]}, "run_times": {"this_property": ["Our DFT code, r²SCAN+rVV10 single point with density of states (8 atoms, 45 k-points, 539-point k-mesh for the density of states): 29 s on 16 vCPUs (Intel Xeon)."]}}